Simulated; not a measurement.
{"formula": "MgAg3Zn2", "space_group": "P4/mmm", "property": "electric field gradients and quadrupole couplings", "method": {"name": "r²SCAN", "program": "dft", "known_error": "In our tests on 74 crystals, 83 quadrupole couplings of various elements lay typically 10% from the measured ones, and within 25% four times in five, though small ones can be far off."}, "notes": ["The gradients are for atoms at rest. Vzz is the tensor's principal value of largest size. A coupling is the size of eQVzz/h, for the isotope's tabulated quadrupole moment Q (Stone, IAEA, INDC(NDS)-0833, 2021). A site's number counts its element's sites in the structure's order."], "caution": "Some of these results are doubtful; see the notes after them.", "structure": {"cell": {"a": 3.21, "c": 9.497}, "sites": [["Mg", "1a", 0, 0, 0], ["Ag", "1d", 0.5, 0.5, 0.5], ["Ag", "2h", 0.5, 0.5, 0.1829], ["Zn", "2g", 0, 0, 0.3395]], "relaxed_in": "r²SCAN", "starting_structure": "a calculated one from the Alexandria database"}, "values": {"sites": {"Mg": {"Vzz_1e21_V_per_m2": 0.06, "asymmetry": 0.0, "isotope": "25Mg", "quadrupole_coupling_size_MHz": 0.27, "highest_NQR_line_MHz": 0.081}, "Ag1": {"Vzz_1e21_V_per_m2": -1.46, "asymmetry": 0.0}, "Ag2": {"Vzz_1e21_V_per_m2": null}, "Zn": {"Vzz_1e21_V_per_m2": -0.17, "asymmetry": 0.0, "Vzz_axis": "along c", "isotope": "67Zn", "quadrupole_coupling_size_MHz": 0.487, "highest_NQR_line_MHz": 0.146}}}, "ground_state": {"method": "r²SCAN", "program": "dft", "energy_above_hull_meV_per_atom": 13, "magnetic_order": "none"}, "notes_on_the_results": {"notes": ["In 10²¹ V/m², Vzz comes out as −0.13 (asymmetry 0.00) at Ag2. That isn't given as a value, since it changes much with the k-points.", "At Mg and Ag1, a coarser mesh of k-points may change the gradient by up to a quarter, or by 0.04 × 10²¹ V/m² where it is small."]}, "run_times": {"this_property": ["r²SCAN single point with electric field gradients (6 atoms, 3,888 k-points): 10 s on 16 vCPUs (AMD EPYC).", "r²SCAN single point with electric field gradients (6 atoms, 1,960 k-points): 19 s on 4 vCPUs (AMD EPYC).", "Together these used 3.9 vCPU-minutes."]}}